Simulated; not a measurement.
{"formula": "Nb3Mn4Al", "space_group": "P4/mmm", "property": "orbital make-up of the electronic states", "method": {"name": "r²SCAN, with Löwdin's projections of the states", "program": "our DFT code", "known_error": "In our tests on 61 crystals, our DFT code and VASP agreed within 0.05 eV on a centre and 1 point on a share nine times in ten, but another choice of orbitals often changes a share by 10 to 60% of itself, and typically moves a centre by 0.1 eV, or by 0.3 for an early metal's d and 0.7 for a metal's p."}, "notes": ["Our DFT code projects the states on free atoms' orbitals, made orthogonal by Löwdin's method, and our own script averages over energy, so counts and shares are approximate.", "A shell's centre is the mean energy of the middle 80% of its filled states, over all its element's atoms, and its marks are the means around their 10% and 90% points. Its count includes its share of the bonds, so a formally empty shell has one too.", "Energies are from the Fermi level, and states are counted down to −12 eV, or −17 for Nb 4d and Al 3p. A shell may have gaps between its marks, so its centre is a mean and needn't be a level. Weight in a distant band can pull a mark far out, and the centre too.", "Densities of states are of both spins, and are converged to about 5%, except beside narrow peaks and in dips. Those at the Fermi level are averaged over about 0.1 eV, so beside a steep edge they take in its tail.", "The rest of the states lies in shells that aren't named, such as most elements' outer s, or in no orbital, as between the atoms. Most metals' empty p shells aren't projected on, so their neighbours' counts and shares take in part of that weight.", "The remaining notes are on the crystal's structure and ground state.", "r²SCAN can give a metal moments that are too large, or that the real one lacks, and can choose the wrong order.", "r²SCAN's large moments on Mn made several metals' volumes over 5% too large in our tests."], "caution": "The crystal's structure or ground state is in some doubt; see the notes after the results.", "values": {"filled_shells": {"Nb 4d": {"electrons_per_atom": 4.3, "centre_eV": -2.69, "lower_mark_eV": -4.4, "upper_mark_eV": -0.9}, "Mn 3d": {"electrons_per_atom": 5.8, "centre_eV": -2.41, "lower_mark_eV": -4.0, "upper_mark_eV": -0.9}, "Al 3p": {"electrons_per_atom": 2.6, "centre_eV": -3.54, "lower_mark_eV": -6.9, "upper_mark_eV": -0.9}}, "states_at_the_fermi_level_per_eV_per_atom": 0.41, "mean_states_per_eV_per_atom_in_ranges_from_the_fermi_level": {"−1.5 to 0 eV": 0.85, "−0.3 to 0 eV": 0.41, "0 to 0.3 eV": 0.48, "0 to 1.5 eV": 1.19}, "shares_at_the_fermi_level_percent": {"Mn 3d": 42, "Nb 4d": 37, "Al 3p": 6, "the rest": 14}, "states_at_the_fermi_level_per_eV_per_atom_of_its_element": {"Nb 4d": 0.41, "Mn 3d": 0.34, "Al 3p": 0.21}}, "structure": {"cell": {"a": 3.056, "c": 12.629}, "sites": [["Nb", "1a", 0, 0, 0], ["Nb", "2g", 0, 0, 0.2412], ["Mn", "2h", 0.5, 0.5, 0.1214], ["Mn", "2h", 0.5, 0.5, 0.3772], ["Al", "1b", 0, 0, 0.5]], "relaxed_in": "r²SCAN", "starting_structure": "a calculated one from the Alexandria database"}, "ground_state": {"method": "r²SCAN", "program": "our DFT code", "energy_above_hull_meV_per_atom": 115, "magnetic_order": "antiferromagnetic", "kind_of_order_is_decided_in_this_method": false}, "notes_on_the_results": {"notes": ["Within 1.5 eV of the Fermi level the density of states, per eV and atom and averaged over about 0.1 eV, is highest (1.99) at +1.05 eV. Within 1.5 eV of the Fermi level it is lowest (0.39) at −0.05 eV.", "The remaining notes are on the crystal's structure and ground state.", "The magnetic order is undecided, since the lowest states are too close to rank with confidence."]}, "run_times": {"this_property": ["Our DFT code, r²SCAN single point with density of states (16 atoms, 432 k-points, 1,323-point k-mesh for the density of states, spin-polarised): 44 s on 16 vCPUs (AMD EPYC)."]}}